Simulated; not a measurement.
{"formula": "NbBS", "space_group": "R-3m", "property": "electric field gradients and quadrupole couplings", "method": {"name": "r²SCAN+rVV10", "program": "dft", "known_error": "In our tests on 74 crystals, 83 quadrupole couplings of various elements lay typically 10% from the measured ones, and within 25% four times in five, though small ones can be far off."}, "notes": ["The gradients are for atoms at rest. Vzz is the tensor's principal value of largest size. A coupling is the size of eQVzz/h, for the isotope's tabulated quadrupole moment Q (Stone, IAEA, INDC(NDS)-0833, 2021)."], "caution": "Some of these results are doubtful; see the notes after them.", "structure": {"cell": {"a": 3.201, "c": 28.603}, "sites": [["Nb", "6c", 0, 0, 0.0554], ["B", "6c", 0, 0, 0.3336], ["S", "6c", 0, 0, 0.2208]], "relaxed_in": "r²SCAN+rVV10", "starting_structure": "a calculated one from the Open Quantum Materials Database"}, "values": {"sites": {"Nb": {"Vzz_1e21_V_per_m2": -3.89, "asymmetry": 0.0, "isotope": "93Nb", "quadrupole_coupling_size_MHz": 30.1, "highest_NQR_line_MHz": 5.02}, "B": {"Vzz_1e21_V_per_m2": -0.26, "asymmetry": 0.0, "Vzz_axis": "along c", "isotope": "11B", "quadrupole_coupling_size_MHz": 0.254, "highest_NQR_line_MHz": 0.127}, "S": {"Vzz_1e21_V_per_m2": -3.8, "asymmetry": 0.0, "isotope": "33S", "quadrupole_coupling_size_MHz": 6.38, "highest_NQR_line_MHz": 3.19}}}, "ground_state": {"method": "r²SCAN+rVV10", "program": "dft", "energy_above_hull_meV_per_atom": 18, "magnetic_order": "none"}, "notes_on_the_results": {"notes": ["By Löwdin's projections, B's p orbital along the axis of Vzz holds 0.94 electrons, and the two across it 0.83 each on average. These counts move charge from anions to cations, so they compare only between sites with like neighbours, and to about 0.03 electron. In our tests an imbalance of under 0.2 electron followed the gradient poorly.", "At Nb and S, a coarser mesh of k-points may change the gradient by up to a quarter, or by 0.04 × 10²¹ V/m² where it is small.", "The remaining notes are on the crystal's structure and ground state.", "The crystal lies 18 meV per atom above another structure of this formula, one from our own calculations in space group R3m."]}, "run_times": {"this_property": ["r²SCAN+rVV10 single point with electric field gradients, 2 runs (6 atoms): 7 s (2,700 k-points) and 9 s (5,292 k-points) on 16 vCPUs (AMD EPYC).", "r²SCAN+rVV10 single point (6 atoms, 1,024 k-points): 11 s on 4 vCPUs (AMD EPYC).", "Together these used 5.0 vCPU-minutes."]}}